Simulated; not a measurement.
{"formula": "TlS3Cl", "space_group": "P-1", "property": "band gap", "method": {"name": "HSE06, without phonons or spin–orbit coupling, but for the values that name the coupling", "program": "dft", "known_error": "In our tests on 150 semiconductors to which it gave 1 to 4 eV, HSE06 missed the measured gap by 0.3 eV on average, and was up to about 1 eV too narrow in ionic ones."}, "notes": ["HSE06's band edges were sought on its k-mesh, at points where the ground state's bands lie at or near their edges, and where its own levels pointed to a narrower gap. So a place that symmetry doesn't fix is usually taken from those bands, and is only rough.", "The change that spin–orbit coupling makes to the gap is from HSE06 made self-consistent with it.", "In our tests on five halides of Tl or Pb, HSE06's gap with the coupling was 0.4 to 1.0 eV narrower than the measured one.", "Coordinates of k are in the reciprocal axes of the conventional cell."], "caution": "The crystal's structure or ground state is in some doubt; see the notes after the results.", "values": {"band_gap_eV": 2.9, "gap_type": "indirect", "valence_top_at": "near k = (0.35, 0, −0.44)", "conduction_bottom_at": "near k = (0.4, −0.47, 0.41)", "least_direct_gap_eV": 3.03, "least_direct_gap_at": "near k = (0.35, −0.4, 0.39)", "band_gap_with_spin_orbit_eV": 2.86, "least_direct_gap_with_spin_orbit_eV": 2.98}, "structure": {"cell": {"a": 4.396, "b": 8.005, "c": 7.754, "alpha": 104.75, "beta": 95.01, "gamma": 93.84}, "sites": [["Tl", "2i", 0.1935, 0.4274, 0.24], ["S", "2i", 0.1258, 0.9664, 0.2358], ["S", "2i", 0.2221, 0.199, 0.7215], ["S", "2i", 0.4176, 0.8087, 0.0887], ["Cl", "2i", 0.284, 0.7014, 0.5761]], "relaxed_in": "r²SCAN+rVV10", "starting_structure": "a calculated one from the Alexandria database"}, "ground_state": {"method": "r²SCAN+rVV10", "program": "dft", "energy_above_hull_meV_per_atom": 59, "band_gap_eV": 2.17, "band_gap_with_spin_orbit_eV": 2.14, "magnetic_order": "none"}, "notes_on_the_results": {"notes": ["The remaining notes are on the crystal's structure and ground state.", "The crystal's relaxation moved far from the starting structure."]}, "run_times": {"this_property": ["HSE06 single point with band energies, 2 runs (10 atoms): 14 s (16 k-points, bands at 3 k-points) and 35 s (48 k-points, bands at 9 k-points) on 16 vCPUs (Intel Xeon).", "HSE06+SOC single point with band energies (10 atoms, 16 k-points, bands at 3 k-points): 97 s on 16 vCPUs (Intel Xeon).", "Together these used 39 vCPU-minutes."]}}